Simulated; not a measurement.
{"formula": "Ba2PbUO6", "space_group": "Fm-3m", "property": "relaxed structure and formation energy", "method": {"name": "r²SCAN", "program": "dft", "known_error": "On compounds of Pa to Cm in our tests, with or without rVV10, it missed over 50 measured formation enthalpies by 0.07 to 0.08 eV per atom and 147 volumes by 2.2% on average."}, "notes": ["A learned potential took the relaxation's first steps, and DFT finished it. No distortion of lower symmetry was looked for, except any that an order of spins or orbitals brings, so the crystal may be unstable against one.", "The values with spin–orbit coupling rest on a further run, with no atom moved. All the others leave it out. With Pa to Cm we haven't tested the coupling's effect on the formation energy against measurement, and it can differ much between functionals and between programs.", "The hull is built from a list of measured and predicted phases of these elements, in the same method. Most of those were relaxed by a learned potential and then loosely by DFT, which in a few left the potential's cell as it was.", "In our tests the cohesive energies of Th to Cm missed by up to 1 eV per atom.", "Without spin–orbit coupling, which lowers free atoms of Tl, Pb, Bi and Po, the cohesive energy is too high.", "The formation energy is relative to bcc Ba, fcc Pb, α-U and O₂ molecules.", "Our list of phases has no other structure of this formula, so none was compared.", "Uranium has no stable isotope, so this crystal is radioactive.", "Where empty 5f levels set the gap, that in r²SCAN can be far narrower than a hybrid functional's, and we haven't tested it against measurement.", "With spin–orbit coupling a gap in r²SCAN is usually too narrow, so it needn't be nearer the real one than the gap without."], "values": {"formation_energy_eV_per_atom": -2.834, "energy_above_hull_meV_per_atom": 115, "cohesive_energy_eV_per_atom": 5.77, "band_gap_eV": 1.21, "gap_is_direct": true, "least_direct_gap_eV": 1.21, "density_g_per_cm3": 7.53, "volume_Å3_per_atom": 17.99, "magnetic_order": "none", "formation_energy_with_spin_orbit_eV_per_atom": -2.829, "band_gap_with_spin_orbit_eV": 1.1, "least_direct_gap_with_spin_orbit_eV": 1.12, "dimensions_of_bonding": 3, "is_polar": false, "nearest_neighbours_Å": {"U–O": 2.07, "Pb–O": 2.41, "Ba–O": 3.17}, "neighbours": {"Ba": "12 O at 3.17 Å [BaO₁₂ cuboctahedron]", "Pb": "6 O at 2.41 Å [PbO₆ octahedron]", "U": "6 O at 2.07 Å [UO₆ octahedron]", "O": "1 U at 2.07 Å, 1 Pb at 2.41 Å and 4 Ba at 3.17 Å"}, "shortest_distances_of_other_pairs_Å": {"Ba–Pb": 3.88, "Ba–U": 3.88}, "lowest_mixture_of_other_formulas": [{"formula": "Ba2UO5", "space_group": "C2/c", "share_of_atoms": 0.8, "formation_energy_eV_per_atom": -3.374, "structure_is_from": "Alexandria"}, {"formula": "PbO", "space_group": "P4/nmm", "share_of_atoms": 0.2, "formation_energy_eV_per_atom": -1.248, "structure_is_from": "the Materials Project"}], "energy_above_that_mixture_meV_per_atom": 115}, "structure": {"cell": {"a": 8.961}, "sites": [["Ba", "8c", 0.25, 0.25, 0.25], ["Pb", "4a", 0, 0, 0], ["U", "4b", 0.5, 0.5, 0.5], ["O", "24e", 0.2686, 0, 0]], "relaxed_in": "r²SCAN", "before_relaxation": {"source": "a calculated one from the Materials Project", "space_group": "Fm-3m", "cell": {"a": 9.045}, "sites": [["Ba", "8c", 0.25, 0.25, 0.25], ["Pb", "4a", 0, 0, 0], ["U", "4b", 0.5, 0.5, 0.5], ["O", "24e", 0.2693, 0, 0]]}}, "notes_on_the_results": {"notes": ["Through its 12 O, Ba shares faces with 6 Ba, 4 Pb and 4 U, and corners with 12 Ba. Through its 6 O, Pb shares faces with 8 Ba, and corners with 6 U. Through its 6 O, U shares faces with 8 Ba, and corners with 6 Pb.", "The relaxed crystal is itself among the listed phases, one from the Materials Project, and the Materials Project or the COD lists a sample in its space group.", "No moments survive from a start with parallel spins.", "The band gap is direct, at L."]}, "run_times": {"relaxation_and_ground_state": ["r²SCAN single point, 3 runs (10 atoms): from 3 s (3×3×3 k-mesh) to 11 s (4×4×4 k-mesh, spin-polarised) on 4 vCPUs (AMD EPYC), summing to 20 s.", "r²SCAN relaxation (10 atoms, 4×4×4 k-mesh, 5 steps): 19 s on 4 vCPUs (AMD EPYC).", "r²SCAN single point with band energies, 2 runs (10 atoms, 4×4×4 k-mesh): 6 s (bands at 21 k-points) and 7 s (bands at 32 k-points) on 4 vCPUs (AMD EPYC).", "r²SCAN+SOC single point with band energies (10 atoms, 3×3×3 k-mesh, bands at 8 k-points): 23 s on 4 vCPUs (AMD EPYC).", "r²SCAN+SOC single point with band energies (10 atoms, 3×3×3 k-mesh, with a search for the band edges over many further k-points): 32 s on 16 vCPUs (AMD EPYC).", "Together these used 14 vCPU-minutes."]}}